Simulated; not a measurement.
{"formula": "Dy2O3", "space_group": "P-3m1", "property": "point defect", "of": {"defect": "Ca on Dy's site"}, "method": {"name": "HSE06 supercell at one k-point, with the atoms held where r²SCAN left them after a search in PBEsol, and corrected for its size", "program": "VASP 6.6.1, with our DFT code for the band gap and the permittivities, and pydefect 0.10.1 for the correction", "known_error": "Only two deep acceptors' levels were checked, which were 0.06 and 0.13 eV deeper than measured; it binds localised holes less deeply than our study in r²SCAN, by up to 2 eV in the widest gaps."}, "notes": ["Charges from +1 to −1 were calculated, in a supercell of 70 atoms whose images lie 9.7 Å apart. There, at one mean-value k-point, away from Γ, VASP relaxed seven defect structures with PBEsol, and then, with r²SCAN, the best at each charge that the defect held. A relaxation stops, often at its first step in the second functional, once it is predicted to gain under 4 meV more in the first or 8 meV in the second, and that gain is counted. One that runs out of steps may have up to 50 meV left. The size correction (after Kumagai and Oba) uses a static permittivity of 18.4 to 18.8 by axis.", "This Ca has no valence electron left to give once the defect's charge is −1, so at +1 the further holes are on the host's atoms, some of which may have formed a new bond. Only the nearest neighbours are listed, so longer bonds may be left out.", "The remaining notes are on the crystal's structure and ground state.", "Dy is calculated as trivalent, with its 4f electrons held in the core, so their moment and levels are left out. Its PAW file is pslibrary's, regenerated with an added f projector that was set by agreement with VASP.", "The gap in r²SCAN is usually too narrow, but the 4f levels that are left out, above all Pr's and Tb's, can really lie inside a wide gap, and make the real one narrower still."], "caution": "Some of these results are doubtful; see the notes after them.", "structure": {"cell": {"a": 3.656, "c": 5.808}, "sites": [["Dy", "2d", "1/3", "2/3", 0.2491], ["O", "1a", 0, 0, 0], ["O", "2d", "1/3", "2/3", 0.6459]], "relaxed_in": "r²SCAN", "starting_structure": "a calculated one from the Open Quantum Materials Database"}, "values": {"host_band_gap_eV": 5.75, "stable_charges": null, "transition_levels": [{"charges": "+1/-1", "above_valence_band_eV": null, "below_conduction_band_eV": null}]}, "ground_state": {"method": "r²SCAN", "program": "our DFT code", "energy_above_hull_meV_per_atom": 44, "magnetic_order_without_4f_moments": "none"}, "notes_on_the_results": {"notes": ["VASP then ran HSE06 on three of the defect's structures and on the perfect cell, with the atoms held. Those are the states that were stable in r²SCAN or might become so, and the hybrid hasn't tested any other charge. The valence-band top is the perfect cell's highest level, moved by r²SCAN's step from its k-point to the true top, and the gap of 5.7 eV is HSE06's by our DFT code. The 4f electrons of Dy are held in the core, so any band edge, level or trapping that they would bring is left out.", "As the Fermi level rises through the gap, the defect's charge seems to go from +1 to −1. (+1/−1) isn't settled: at a charge of 0, the study in r²SCAN, with self-interaction taken out, traps its hole, and the hybrid binds it less than that study does, and by under 0.6 eV if at all, on a structure from that study. Whatever that state's energy, the charges +1 and −1 cross 0.67 eV above the valence-band top and 5.08 eV below the conduction-band bottom, so the acceptor level is at least that deep. The charge of +1 may not be stable at all, since the state at a charge of 0 may lie lower.", "Counting from the valence-band top, the study from r²SCAN's energies, in the same gap, has (+1/0) unsettled at 0.41 eV; (0/−1) at 0.75 eV. That study's energy at a charge of 0 isn't plain r²SCAN's, whose self-interaction tends to spread a carrier. The trapped hole's energy is taken from its orbital, as calculated in the same structure without that carrier.", "At a charge of −1, it has 7 O at 2.23 to 2.69 Å, where Dy had 7 O at 2.20 to 2.56 Å. At a charge of +1, it has 7 O at 2.23 to 2.58 Å, where Dy had 7 O at 2.20 to 2.56 Å, and lies 0.4 Å off the site.", "At a charge of +1, HSE06 leaves a force of 1.1 eV/Å, net of any in the perfect cell, on an atom, so that state might gain up to some tenths of an eV by relaxing. With self-interaction taken out, the study in r²SCAN traps a hole 0.75 eV from the valence-band top, at a charge of 0. Methods can differ by half an eV or more on such a carrier, even on one structure.", "These further numbers aren't settled. A state at a charge of 0 isn't counted, since a carrier is bound less than in r²SCAN with its self-interaction taken out. If it is counted, then by HSE06's own states, at +1, 0 and −1, the metastable (0/−1) lies 0.43 eV above the valence-band top.", "HSE06 often makes so wide a gap too narrow, by a few tenths of an eV or, in the widest, by over 2 eV, so levels may lie further from one edge or both than is given, and one just inside the true gap may be missed.", "The remaining notes are on the crystal's structure and ground state.", "The crystal lies 44 meV per atom above another structure of this formula, one from the Materials Project in space group Ia-3."]}, "run_times": {"this_property": ["Our DFT code, r²SCAN single point (5 atoms, 196 k-points): 5 s on 4 vCPUs (AMD EPYC).", "Our DFT code, HSE06 single point with band energies (5 atoms, 100 k-points, bands at 3 k-points): 19 s on 16 vCPUs (AMD EPYC).", "Our DFT code, r²SCAN single point with band energies (5 atoms, 320 k-points, bands at 4 k-points): 5 s on 4 vCPUs (AMD EPYC).", "Our DFT code, r²SCAN DFPT Γ-point phonons, permittivity and Born charges with their ground state (5 atoms, 196 k-points, 256-point k-mesh for the field's response in a reduced basis, 864-point k-mesh for the sum of the electric susceptibility): 90 s on 4 vCPUs (AMD EPYC).", "pydefect, finite-size charge corrections, 16 runs: 2 to 4 s each on 4 vCPUs, summing to 44 s.", "Its runs, timed or not, include those on the perfect crystal, and the semilocal search for the defect's structures."]}}